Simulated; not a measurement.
{"formula": "Rb3Sb2Br9", "space_group": "P-3m1", "property": "band gap", "method": {"name": "HSE06, without phonons or spin–orbit coupling, but for the values that name the coupling", "program": "dft", "known_error": "In our tests on 31 oxides and halides of Zn, Cd, Ga, In, Ge, Sn or Sb, HSE06's gap was nearly always narrower than the measured one, by 0.55 eV on average."}, "notes": ["The change that spin–orbit coupling makes to the gap is from HSE06 made self-consistent with it.", "The remaining notes are on the crystal's structure and ground state.", "A real form can lie above another if it is made at high pressure or temperature. DFT can also misrank two forms, as r²SCAN puts rutile above anatase, and hcp Co above bcc."], "caution": "The crystal's structure or ground state is in some doubt; see the notes after the results.", "values": {"band_gap_eV": 2.33, "gap_type": "direct", "valence_top_at": "Γ", "conduction_bottom_at": "Γ", "least_direct_gap_eV": 2.33, "band_gap_with_spin_orbit_eV": 2.2, "gap_type_with_spin_orbit": "indirect, but nearly direct", "least_direct_gap_with_spin_orbit_eV": 2.22}, "measured": ["The measured optical gap is 2.48 eV, at an unstated temperature, taken here to be of the form with space group P-3m1 (quoted by Hoefler et al., Monatshefte für Chemie, 2017).", "A measured optical gap includes the effect of vibrations, which usually narrow it, by as much as 1 eV in the widest gaps. The exciton's binding lowers it too, and only some calculations include that. It can lie above a calculated one where the gap is indirect or forbidden, or where it is read from a Tauc plot, which depends on the kind of transition that is assumed.", "Measured: optical gap 2.48 eV."], "structure": {"cell": {"a": 7.736, "c": 9.597}, "sites": [["Rb", "1a", 0, 0, 0], ["Rb", "2d", "1/3", "2/3", 0.3329], ["Sb", "2d", "1/3", "2/3", 0.8072], ["Br", "3e", 0.5, 0, 0], ["Br", "6i", 0.1658, 0.8342, 0.6582]], "relaxed_in": "r²SCAN+rVV10", "starting_structure": "a calculated one from the Materials Project"}, "ground_state": {"method": "r²SCAN+rVV10", "program": "dft", "energy_above_hull_meV_per_atom": 14, "band_gap_eV": 1.97, "band_gap_with_spin_orbit_eV": 1.86, "magnetic_order": "none"}, "notes_on_the_results": {"notes": ["The remaining notes are on the crystal's structure and ground state.", "The crystal lies 14 meV per atom above another structure of this formula, one from the Materials Project in space group P2_1/c."]}, "run_times": {"this_property": ["HSE06 single point with band energies, 2 runs (14 atoms, bands at 2 k-points): 13 s (9 k-points) and 27 s (18 k-points) on 16 vCPUs (AMD EPYC).", "HSE06+SOC single point with band energies (14 atoms, 9 k-points, bands at 2 k-points): 71 s on 16 vCPUs (AMD EPYC).", "Together these used 30 vCPU-minutes."]}}